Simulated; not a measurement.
{"formula": "Ca3ZnCoO6", "space_group": "C2/c", "property": "vacancy", "of": {"defect": "Ca vacancy", "site": ["Ca", "4e", 0, 0.1152, 0.25], "charge": 0}, "method": {"name": "r²SCAN+U (U = 2.3 eV on Co) supercell, relaxed in a fixed cell", "program": "dft", "known_error": ""}, "notes": ["It is in an antiferromagnetic supercell of 88 atoms that repeats every 10.6 Å.", "In the compound the chemical potential of Ca is at most its element's, and wherever it is lower, the vacancy costs less by as much.", "Only the neutral defect was calculated, though in a crystal with a gap a charged one may cost less.", "An element's sites are numbered in the order in which the structure lists them.", "The remaining notes are on the crystal's structure and ground state.", "The crystal's structure is within 0.1 Å of space group R-3c.", "In our tests on oxides, the gap in r²SCAN with a U missed measured ones by 0.5 eV on average, and was about as often too wide as too narrow.", "r²SCAN+U can choose the wrong magnetic order, or give one to a crystal that really has none.", "With a U, an order of the d orbitals can distort a crystal far more than it really does."], "caution": "Some of these results are doubtful; see the notes after them.", "structure": {"cell": {"a": 8.734, "b": 9.015, "c": 6.344, "beta": 92.37}, "sites": [["Ca", "4e", 0, 0.1152, 0.25], ["Ca", "8f", 0.1832, 0.4322, 0.3848], ["Zn", "4e", 0, 0.7474, 0.25], ["Co", "4c", 0.25, 0.25, 0], ["O", "8f", 0.0677, 0.3517, 0.0486], ["O", "8f", 0.1301, 0.0852, 0.9197], ["O", "8f", 0.2294, 0.3152, 0.7141]], "relaxed_in": "r²SCAN+U (U = 2.3 eV on Co)", "starting_structure": "a guess, made by putting other elements into another crystal's structure, and relaxing or resizing it with learned potentials"}, "values": {"formation_energy_with_its_atom_put_in_its_element_eV": 9.12, "element_as": "fcc Ca (space group Fm-3m)", "change_of_net_moment_muB": 1.8}, "ground_state": {"method": "r²SCAN+U", "program": "dft", "energy_above_hull_meV_per_atom": 3, "magnetic_order": "antiferromagnetic"}, "notes_on_the_results": {"notes": ["Those differ slightly, which adds to the error of any difference between the runs, and can by itself fail a check.", "Of the sites that DFT relaxed, the cheapest is Ca1.", "Relaxing moves the nearest atoms: 8 O by 0.06 to 0.16 Å outwards.", "The crystal's gap in r²SCAN+U is 1.56 eV, and the vacancy leaves 2.0 empty states in it, about 0.7 eV above the valence band, and 1.0 empty states about 0.1 eV above the valence band. Further empty levels lie down to about 0.1 eV under the conduction band.", "If Ca's charge in the crystal is +2, as was assumed, its vacancy leaves two holes. A U can hold them on single atoms, so relaxations were started with them on chosen atoms, and with none chosen. In the lowest, they go partly to 1 Co at 3.0 Å from the empty site. The moment within that atom's sphere is 1.5 μB, against 1.0 in the crystal. Of the three starts, one ended in that state. The start on 2 Co at 3.0 Å ended with them on 2 Co at 3.0 Å, at about the same energy, and with a net moment of 0.0 μB in the cell against the lowest's 1.7. The start with none chosen ended with them on no single atom with a U, 0.02 eV higher, and with a net moment of 0.2 μB in the cell against the lowest's 1.7. No start put a lone hole on a single anion. Other placements may be lower.", "A learned potential (PET-OMat) gave DFT its first guesses, and found no other low minimum by pushing the atoms around this vacancy. Two further starting structures for DFT, on one of the sites, had a new bond between two of the vacancy's anions. Those gave no clearly lower form. Also relaxed: Ca1 from a starting structure with bonded anions, 0.02 eV higher (its largest move is O's 0.18 Å); Ca2, 0.04 eV higher (its largest move is O's 0.18 Å); Ca1 from a starting structure with bonded anions, 0.53 eV higher, or less, since a start of its electrons didn't finish (its largest move is O's 1.14 Å and its shortest new contact is O–O at 1.44 Å).", "The remaining notes are on the crystal's structure and ground state.", "The crystal's relaxation began in space group R-3c with 22 atoms in the primitive cell, and didn't keep that symmetry."]}, "run_times": {"this_property": ["The learned potential PET-OMat, relaxations of a supercell with a vacancy (87 atoms, 2 defect positions): 86 s on 16 vCPUs (AMD EPYC).", "r²SCAN+U relaxation in a fixed cell, 11 runs (6 k-points, spin-polarised): from 97 s (88 atoms, 5 steps) to 13 min (87 atoms, 11 steps) on 16 vCPUs, summing to 60 min.", "r²SCAN+U single point (22 atoms, 24 k-points, spin-polarised): 32 s on 4 vCPUs (Intel Xeon).", "r²SCAN+U single point, 4 runs (spin-polarised): from 22 s (22 atoms, 108 k-points) to 11 min (87 atoms, 3×3×3 k-mesh) on 16 vCPUs, summing to 17 min.", "r²SCAN+U relaxation in a fixed cell (87 atoms, 6 k-points, spin-polarised, 15 steps): 35 min on 16 vCPUs (AMD EPYC).", "r²SCAN+U relaxation in a fixed cell, with its SCF unconverged (87 atoms, 6 k-points, spin-polarised): 17 min on 16 vCPUs (Intel Xeon).", "Together these used 35 vCPU-hours.", "Its runs, timed or not, include those on the perfect crystal, but not any shared ones behind its element's energy."]}}